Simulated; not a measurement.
{"formula": "Pt6Ga2B", "space_group": "Fm-3m", "property": "plasma frequency and Fermi velocity", "method": {"name": "r²SCAN", "program": "The DFT code and BoltzTraP2 26.3.1", "known_error": "In our tests on 28 metals, its plasma frequencies missed the measured ones by 13% in the median and were mostly too high, most of all in the magnets Fe and FeSn, at 1.7 and 2.6 times the measured."}, "notes": ["BoltzTraP2 interpolated the bands from 145 irreducible k-points. The sums over the Fermi surface are at 300 K, without spin–orbit coupling. The plasma frequency is Drude's, unscreened. All electrons are taken to have one mean free path λ, which isn't calculated. Correlations that make electrons heavier are left out."], "values": {"plasma_frequency_eV": 3.47, "rms_fermi_velocity_1e5_m_per_s": 3.59, "resistivity_times_mean_free_path_1e-16_ohm_m2": 18.0}, "structure": {"cell": {"a": 8.064}, "sites": [["Pt", "24e", 0.2562, 0, 0], ["Ga", "8c", 0.25, 0.25, 0.25], ["B", "4a", 0, 0, 0]], "relaxed_in": "r²SCAN", "starting_structure": "a calculated one from the Alexandria database"}, "ground_state": {"method": "r²SCAN", "program": "dft", "energy_above_hull_meV_per_atom": 111, "magnetic_order": "none"}, "notes_on_the_results": {"notes": ["On their own k-mesh, these sums have 0.52 states per eV and atom at the Fermi level.", "The remaining notes are on the crystal's structure and ground state.", "Spin–orbit coupling takes the ground state's density of states at the Fermi level from 0.49 to 0.37 per eV per atom."]}, "run_times": {"this_property": ["r²SCAN single point with band energies, 3 runs (9 atoms, 7×7×7 k-mesh): from 10 s (bands at 29 k-points) to 15 s (bands at 145 k-points) on 4 vCPUs (AMD EPYC), summing to 35 s.", "r²SCAN single point with band energies, 2 runs (9 atoms, 7×7×7 k-mesh, bands at 320 k-points): 9 to 19 s each on 16 vCPUs.", "BoltzTraP2, band interpolation and Boltzmann transport, 3 runs (9 atoms, 4 bands): from 5 s (29 irreducible k-points) to 7 s (145 irreducible k-points) on 4 vCPUs, summing to 18 s.", "Together these used 11 vCPU-minutes."]}}